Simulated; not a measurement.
{"formula": "MgMn2(BO3)2", "space_group": "R-3", "property": "electric field gradients and quadrupole couplings", "method": {"name": "r²SCAN+U (U = 1.7 eV on Mn)", "program": "dft", "known_error": "In our tests on 74 crystals, none a known magnet or with a U, 83 quadrupole couplings lay typically 10% from the measured ones, but small ones can be far off, and in four salts with nearly degenerate d orbitals Fe's Mössbauer splittings were mostly 1.6 to 3 times too large."}, "notes": ["The gradients are for atoms at rest. Vzz is the tensor's principal value of largest size. A coupling is the size of eQVzz/h, for the isotope's tabulated quadrupole moment Q (Stone, IAEA, INDC(NDS)-0833, 2021).", "The gradients are those of the magnetic state, whose order, uneven filling of the orbitals or slight distortion can give a site a gradient or an asymmetry that the structure's symmetry forbids. Where it makes a site's atoms differ, the largest is given. An NQR line leaves out the hyperfine field of that order, which would split it.", "The remaining notes are on the crystal's structure and ground state.", "In our tests on oxides of divalent Mn or Ni, the gap in r²SCAN with a U was mostly too narrow, by up to 1.8 eV.", "r²SCAN+U can choose the wrong magnetic order, or give one to a crystal that really has none."], "caution": "Some of these results are doubtful; see the notes after them.", "structure": {"cell": {"a": 4.861, "c": 15.802}, "sites": [["Mg", "3a", 0, 0, 0], ["Mn", "6c", 0, 0, 0.1933], ["B", "6c", 0, 0, 0.4146], ["O", "18f", 0.0303, 0.4054, 0.2499]], "relaxed_in": "r²SCAN+U (U = 1.7 eV on Mn)", "starting_structure": "a calculated one from the Alexandria database"}, "values": {"sites": {"Mg": {"Vzz_1e21_V_per_m2": -0.61, "asymmetry": 0.0, "isotope": "25Mg", "quadrupole_coupling_size_MHz": 2.93, "highest_NQR_line_MHz": 0.88}, "Mn": {"Vzz_1e21_V_per_m2": 1.7, "asymmetry": 0.0, "isotope": "55Mn", "quadrupole_coupling_size_MHz": 13.6, "highest_NQR_line_MHz": 4.08}, "B": {"Vzz_1e21_V_per_m2": 2.79, "asymmetry": 0.0, "Vzz_axis": "along c", "isotope": "11B", "quadrupole_coupling_size_MHz": 2.74, "highest_NQR_line_MHz": 1.37}, "O": {"Vzz_1e21_V_per_m2": 5.67, "asymmetry": 0.89, "isotope": "17O", "quadrupole_coupling_size_MHz": 3.51, "highest_NQR_line_MHz": 0.946}}}, "ground_state": {"method": "r²SCAN+U", "program": "dft", "energy_above_hull_meV_per_atom": 8, "magnetic_order": "antiferromagnetic"}, "notes_on_the_results": {"notes": ["By Löwdin's projections, B's p orbital along the axis of Vzz holds 0.54 electrons, and the two across it 0.64 each on average. These counts move charge from anions to cations, so they compare only between sites with like neighbours, and to about 0.03 electron. In our tests an imbalance of under 0.2 electron followed the gradient poorly.", "Where the asymmetry is near 1, Vzz's sign and axis say little.", "The remaining notes are on the crystal's structure and ground state.", "The crystal's relaxation moved far from the starting structure.", "The crystal's relaxation began in space group P-1 with 11 atoms in the primitive cell, and ended within 0.03 Å of the higher symmetry of space group R-3."]}, "run_times": {"this_property": ["r²SCAN+U single point with electric field gradients (11 atoms, 432 k-points, spin-polarised): 19 s on 16 vCPUs (AMD EPYC).", "r²SCAN+U single point (11 atoms, 432 k-points, spin-polarised): 22 s on 16 vCPUs (AMD EPYC).", "Together these used 11 vCPU-minutes."]}}